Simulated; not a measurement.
{"formula": "Ca3GeSi2O9", "space_group": "P-1", "property": "dielectric response", "method": {"name": "r²SCAN perturbation theory, at 0 K", "program": "dft", "known_error": "In our tests against measurements, in r²SCAN, electronic permittivities of main-group and closed-shell compounds were typically 4% too high (65 crystals), and static ones under 20 were 4% off (85, mostly measured at room temperature)."}, "notes": ["The indices and the reflectance, at normal incidence, hold well below the gap and above the vibrations, and the polarisability is by Clausius and Mossotti's relation. A single permittivity is a mean over directions, and the single index and the reflectance follow from the mean electronic permittivity. The principal indices are listed lowest first, and the birefringence is their spread.", "Tensors have x along a and y in the plane of a and b, and a Born tensor is that of the atom at its site's listed position, with a row for each direction of the field. An element's sites are numbered in the structure's order.", "The listed frequencies are harmonic, at Γ and transverse, with each degenerate set given once. Stability away from Γ wasn't calculated.", "The remaining notes are on the crystal's structure and ground state.", "The gap in r²SCAN is typically 20 to 30% too narrow, by our tests."], "values": {"static_permittivity": 7.34, "electronic_permittivity": 2.79, "ionic_permittivity": 4.55, "refractive_index": 1.67, "principal_refractive_indices": [1.659, 1.67, 1.68], "birefringence": 0.021, "reflectance_below_the_gap": 0.063, "electronic_polarisability_Å3_per_formula_unit": 18.2, "static_permittivity_tensor": [[7.12, -0.08, -0.02], [-0.08, 7.57, 0.06], [-0.02, 0.06, 7.33]], "electronic_permittivity_tensor": [[2.77, -0.01, 0.03], [-0.01, 2.79, 0], [0.03, 0, 2.81]], "born_charges_e": [{"site": "Ca1", "mean": 2.39, "tensor": [[2.37, 0.01, 0.04], [-0.02, 2.37, -0.02], [-0.01, 0.01, 2.41]]}, {"site": "Ca2", "mean": 2.39, "tensor": [[2.39, 0.14, 0.02], [0.12, 2.49, 0], [0.04, -0.16, 2.29]]}, {"site": "Ca3", "mean": 2.37, "tensor": [[2.29, -0.15, 0.05], [-0.12, 2.44, -0.01], [0.03, 0.15, 2.37]]}, {"site": "Ge", "mean": 3.11, "tensor": [[2.98, -0.16, 0.01], [-0.14, 3.2, 0.04], [-0.03, 0.02, 3.16]]}, {"site": "Si1", "mean": 3.13, "tensor": [[2.91, 0.18, 0.04], [0.06, 3.3, 0.05], [-0.04, -0.08, 3.19]]}, {"site": "Si2", "mean": 3.13, "tensor": [[3.19, -0.1, -0.03], [0.05, 3.11, -0.03], [0.37, 0.08, 3.08]]}, {"site": "O1", "mean": -1.84, "tensor": [[-2.09, -0.1, -0.34], [-0.16, -1.65, -0.16], [-0.22, -0.08, -1.79]]}, {"site": "O2", "mean": -1.86, "tensor": [[-2.1, 0.11, -0.34], [0.21, -1.68, 0.17], [-0.26, 0.11, -1.8]]}, {"site": "O3", "mean": -1.71, "tensor": [[-1.17, 0.01, -0.03], [0.02, -1.73, 0.19], [-0.03, 0.14, -2.24]]}, {"site": "O4", "mean": -1.82, "tensor": [[-1.23, -0.01, 0.01], [0, -1.81, -0.2], [0.02, -0.15, -2.42]]}, {"site": "O5", "mean": -1.86, "tensor": [[-1.15, 0, -0.06], [0.1, -3.04, -0.08], [-0.1, 0.02, -1.39]]}, {"site": "O6", "mean": -1.82, "tensor": [[-1.79, 0.01, -0.28], [-0.01, -1.54, -0.04], [-0.44, -0.05, -2.13]]}, {"site": "O7", "mean": -1.88, "tensor": [[-2.5, 0.06, 0.07], [0.04, -1.6, 0.04], [0.09, -0.01, -1.54]]}, {"site": "O8", "mean": -1.87, "tensor": [[-2.06, -0.48, 0.42], [-0.6, -1.94, 0.73], [0.32, 0.55, -1.6]]}, {"site": "O9", "mean": -1.86, "tensor": [[-2.05, 0.46, 0.41], [0.46, -1.93, -0.68], [0.26, -0.55, -1.59]]}], "infrared_active_frequencies_cm-1": [94, 136, 149, 150, 156, 161, 193, 199, 200, 227, 232, 248, 253, 255, 269, 280, 296, 303, 320, 333, 346, 360, 361, 384, 401, 423, 448, 465, 483, 524, 584, 600, 668, 773, 848, 881, 888, 935, 987, 997, 1022, 1038], "permittivity_that_each_adds": [0.01, 0.18, 0.07, 0.34, 0.05, 0.11, 0.05, 0.2, 0.09, 0.24, 0.3, 0.13, 0.16, 0.09, 0.19, 0.24, 0.05, 0.22, 0.03, 0.05, 0.01, 0.43, 0.17, 0.23, 0.02, 0.01, 0.14, 0.08, 0.0, 0.03, 0.04, 0.04, 0.01, 0.05, 0.06, 0.05, 0.15, 0.04, 0.06, 0.08, 0.02, 0.02], "other_optical_frequencies_cm-1": [68, 92, 100, 106, 131, 144, 151, 162, 168, 180, 192, 209, 227, 235, 238, 258, 262, 276, 280, 288, 311, 324, 330, 356, 364, 370, 396, 403, 423, 443, 475, 492, 545, 594, 598, 683, 783, 844, 879, 889, 939, 979, 1007, 1008, 1026], "highest_polar_longitudinal_frequency_cm-1": 1073}, "structure": {"cell": {"a": 7.141, "b": 7.398, "c": 7.987, "alpha": 103.35, "beta": 95.09, "gamma": 90.45}, "sites": [["Ca", "2i", 0.0323, 0.2564, 0.0067], ["Ca", "2i", 0.2659, 0.9206, 0.7099], ["Ca", "2i", 0.2668, 0.4319, 0.7074], ["Ge", "2i", 0.2279, 0.109, 0.3183], ["Si", "2i", 0.2265, 0.5522, 0.3191], ["Si", "2i", 0.4436, 0.7722, 0.1017], ["O", "2i", 0.0228, 0.0333, 0.1874], ["O", "2i", 0.0334, 0.5671, 0.2013], ["O", "2i", 0.238, 0.1259, 0.5347], ["O", "2i", 0.2305, 0.6358, 0.5229], ["O", "2i", 0.2738, 0.3306, 0.2801], ["O", "2i", 0.2989, 0.7237, 0.9304], ["O", "2i", 0.3323, 0.2362, 0.9064], ["O", "2i", 0.4024, 0.6383, 0.2368], ["O", "2i", 0.4158, 0.9874, 0.2156]], "relaxed_in": "r²SCAN", "starting_structure": "a calculated one from the Materials Project"}, "ground_state": {"method": "r²SCAN", "program": "dft", "energy_above_hull_meV_per_atom": 10, "magnetic_order": "none"}, "notes_on_the_results": {"notes": ["Of the 4.55 that the ions add to the mean permittivity, 0.43 comes from the vibration at 360 cm⁻¹ (kinetic energy 81% O and 11% Ge). The lowest vibration that adds 0.1 or more is at 136 cm⁻¹ (51% Ca and 43% O), and adds 0.18. The polar vibrations' mean frequency, weighted by what each adds and taken over inverse squares, is 242 cm⁻¹.", "The lowest optical vibration's kinetic energy is 34% O, 33% Ge and 25% Ca, and the highest one's 57% O and 43% Si.", "The structure's symmetry forbids piezoelectricity."]}, "run_times": {"this_property": ["r²SCAN DFPT Γ-point phonons, permittivity and Born charges with their ground state (30 atoms, 24 k-points, further k-points of its own for the field's response): 3.5 min on 16 vCPUs (Intel Xeon)."]}}